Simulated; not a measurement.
{"formula": "Ag2Hg2I3", "space_group": "C2/m", "property": "electric field gradients and quadrupole couplings", "method": {"name": "r²SCAN+rVV10", "program": "dft", "known_error": "These runs use's own PAW data, which differ from the ground state's."}, "notes": ["The gradients are for atoms at rest. Vzz is the tensor's principal value of largest size. A coupling is the size of eQVzz/h, for the isotope's tabulated quadrupole moment Q (Stone, IAEA, INDC(NDS)-0833, 2021). A site's number counts its element's sites in the structure's order.", "Spin–orbit coupling is left out, which can move the gradients at and beside Hg and I. In our tests it moved some heavy elements' by next to nothing, and Bi's in Bi₂Se₃ by over half.", "We haven't compared a gradient at Hg with measurement, so the known error doesn't cover it."], "structure": {"cell": {"a": 13.629, "b": 4.556, "c": 10.116, "beta": 128.34}, "sites": [["Ag", "4i", 0.1713, 0, 0.9266], ["Hg", "4i", 0.21, 0, 0.3962], ["I", "2a", 0, 0, 0], ["I", "4i", 0.3929, 0, 0.2752]], "relaxed_in": "r²SCAN+rVV10", "starting_structure": "a calculated one from the Alexandria database"}, "values": {"sites": {"Ag": {"Vzz_1e21_V_per_m2": 3.01, "asymmetry": 0.59}, "Hg": {"Vzz_1e21_V_per_m2": 15.8, "asymmetry": 0.09, "Vzz_axis": "at 90° to its shortest bond (to Hg)", "isotope": "201Hg", "quadrupole_coupling_size_MHz": 148, "highest_NQR_line_MHz": 74.2}, "I1": {"Vzz_1e21_V_per_m2": -43.4, "asymmetry": 0.63, "isotope": "127I", "quadrupole_coupling_size_MHz": 721, "highest_NQR_line_MHz": 203}, "I2": {"Vzz_1e21_V_per_m2": -21.5, "asymmetry": 0.67, "isotope": "127I", "quadrupole_coupling_size_MHz": 358, "highest_NQR_line_MHz": 100.0}}}, "ground_state": {"method": "r²SCAN+rVV10", "program": "dft", "energy_above_hull_meV_per_atom": 106, "magnetic_order": "none"}, "notes_on_the_results": {"notes": ["At Ag, I1 and I2, a coarser mesh of k-points may change the gradient by up to a quarter, or by 0.04 × 10²¹ V/m² where it is small."]}, "run_times": {"this_property": ["r²SCAN+rVV10 single point with electric field gradients (7 atoms, 1,728 k-points): 48 s on 16 vCPUs (Intel Xeon).", "r²SCAN+rVV10 single point with electric field gradients on a coarser k-mesh as a check (7 atoms, 756 k-points): 1.9 min on 4 vCPUs (Intel Xeon).", "Together these used 20 vCPU-minutes."]}}